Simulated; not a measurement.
{"material": "amorphous SiO₂/largely crystalline HfO₂ with an oxide layer of 75% Ge and 25% Y", "family": "dipole layers between amorphous silica and largely crystalline hafnia", "design": {"dopant": "Ge", "codopant": "Y", "share": 25}, "added_cations_1e14_per_cm2": {"Ge": 5.44, "Y": 1.81}, "method": "Learned potentials made this structure. NEP89 quenched the two films, and PET-MAD relaxed them, and then, with every mass set to 25 u, melted the middle of the stack at 5000 K, held it at 3200 K for 4.5 ps, cooled it to 1400 K in 9 ps and then to 100 K, and relaxed it. r²SCAN at 500 eV (PAW, Γ point, dipole correction) then relaxed it for up to 12 steps, towards 0.12 eV/Å. Atoms tagged 0 stayed where the potentials put them, and those tagged 2 moved as one body. The undoped stacks' and crystalline oxides' values were calculated beforehand in the DFT code, with the same PAW files. A threshold shift is the vacuum step of a blank, which is the same stack with a layer of HfO₂, less this stack's.", "check_against_measurements": "This method missed its check: for six elements, differences between mean shifts were 0.32 V off, where 0.25 was allowed and predicting no change gives 0.44. That supports a large change's direction, and not its size. The other quantities are unchecked. No measured shift was compared for Ge. Measured with Y alone, in other stacks: −0.14 V for 0.1 nm of its oxide, and −0.22 V for 0.7 nm (Zheng et al., IEEE Transactions on Electron Devices, 2022).", "limits": "There is no silicon channel, gate metal or fixed charge, and the layer was put at the interface by hand. The potentials have no explicit long-range electrostatics. PET-MAD's energies favour large dipoles more than r²SCAN's do, so it probably exaggerates differences between layers. The slab's free faces can set its gap. The melt's height is fixed by an assumed volume for each oxide, which the added thickness mostly repeats.", "note": "This is one small glass. Its step scatters from glass to glass by 0.6 to 1.2 V, depending on the layer, so only the mean of many is a prediction. A state's shares are as the DFT code divides it among the atoms, and another division would give other shares.", "zero_of_the_shifts": "The blank only adds HfO₂ to HfO₂, which should shift nothing, yet its vacuum step lies 0.26 ± 0.05 V from that of the stack with no layer, for an unknown cause. So the zero of these shifts is unsure by about that much, and those from the blank were mostly more negative than the measured ones. This layer's mean shift is negative from the blank and positive from the stack with no layer, so the calculation doesn't show which way it moves a threshold.", "threshold_shift_of_all_cells_V": {"mean": -0.084, "standard_error": 0.071, "cells": 126, "mean_from_the_stack_with_no_layer": 0.177}, "r2SCAN": {"vacuum_step_hafnia_less_silica_eV": -0.668, "slab_gap_eV": 3.562, "highest_filled_state_shares": {"Si": 0.0, "O": 0.96, "Hf": 0.04, "Y": 0.0, "Ge": 0.0}, "lowest_empty_state_shares": {"Si": 0.01, "O": 0.58, "Hf": 0.04, "Y": 0.03, "Ge": 0.34}, "threshold_shift_V": -0.933, "largest_force_left_eV_per_angstrom": 0.096, "dopants": {"Ge": {"effective_coordination_number": 4.13, "oxygen_bond_angstrom": 1.782, "share_of_its_oxygens_on_Si": 0.18, "share_of_its_oxygens_on_Hf": 0.64}, "Y": {"effective_coordination_number": 4.35, "oxygen_bond_angstrom": 2.248, "share_of_its_oxygens_on_Si": 0.22, "share_of_its_oxygens_on_Hf": 0.56}}, "Si_O_Si_bridges": 46, "oxygens_on_one_Si": 4, "O_O_bonds": 0}, "structure_from_the_learned_potentials": {"cell_angstrom": [10.5, 10.5, 29.0], "elements": "Si Si Si Si O Si O O O O O O O O Si O Si O O O O Si Si O Si O Si Si O Si O Si O O Si O O Si Si O Si O O O Si O Si O O O O O O O O Si O O O Si O O O O O O Si O O O Si O O O O Hf Hf Hf O O Hf O Hf O Hf O O Hf O O Hf Hf O O Hf Hf O O Hf Hf O O O O Hf O O Hf O Hf O O Hf O O O O O O O Hf O O O O Hf Hf O O O O O Hf Hf O O O O O O O O Hf Hf Y Ge O O O O O O Y O Ge Ge O O O O Ge Ge O O O O Ge", "tags": "10110101010010101001100110010000001010010001110011011111001011010101111012222222211112211112212111111122111221212121221211121121221112221212222211111111111111111111111", "positions_angstrom": [[5.167, 9.896, 11.624], [0.029, 0.477, 6.147], [3.825, 1.916, 11.635], [1.341, 1.165, 9.822], [0.359, 4.674, 5.508], [9.232, 2.573, 10.962], [9.82, 3.483, 7.53], [8.572, 1.221, 11.629], [0.684, 6.24, 7.718], [6.768, 9.679, 11.784], [0.181, 1.954, 5.496], [3.672, 9.9, 7.799], [10.119, 7.625, 9.97], [10.15, 7.222, 5.519], [4.41, 3.914, 9.433], [7.643, 7.976, 5.597], [10.275, 6.262, 9.058], [6.54, 6.491, 7.395], [8.519, 3.264, 5.227], [4.864, 10.218, 10.064], [1.306, 8.306, 11.989], [5.299, 6.483, 8.407], [2.772, 0.63, 7.198], [3.489, 2.828, 12.927], [8.252, 10.145, 11.27], [7.267, 3.893, 7.449], [9.726, 9.904, 8.668], [1.984, 5.075, 10.843], [4.418, 3.445, 7.898], [9.18, 8.419, 6.024], [9.658, 9.838, 5.348], [4.358, 3.107, 6.328], [4.987, 6.878, 5.316], [2.139, 1.494, 8.426], [9.495, 5.062, 13.052], [1.559, 10.446, 6.356], [4.126, 8.676, 12.077], [0.732, 6.16, 6.088], [6.57, 6.749, 5.807], [5.233, 7.962, 9.021], [3.713, 6.039, 5.979], [9.44, 8.628, 7.643], [3.912, 6.239, 7.583], [4.738, 2.741, 10.528], [4.129, 9.138, 9.121], [2.846, 6.357, 11.374], [8.556, 4.02, 8.404], [9.779, 0.637, 7.592], [4.768, 0.781, 12.363], [9.853, 6.492, 12.373], [2.232, 6.563, 5.586], [0.195, 2.198, 10.343], [5.356, 5.263, 9.503], [9.292, 9.103, 11.976], [8.337, 3.126, 9.727], [10.275, 7.876, 11.596], [7.074, 5.351, 5.156], [8.817, 5.601, 8.727], [9.216, 3.779, 12.065], [9.993, 3.36, 5.919], [0.597, 5.343, 10.087], [2.508, 1.206, 10.968], [3.708, 4.437, 5.631], [0.574, 10.217, 9.578], [3.584, 1.677, 6.239], [1.449, 4.18, 12.054], [7.146, 3.866, 5.825], [2.884, 4.281, 9.791], [2.82, 8.511, 9.844], [8.439, 10.007, 9.657], [2.786, 7.983, 11.379], [5.812, 2.971, 5.594], [4.204, 2.829, 20.074], [0.724, 6.63, 23.791], [7.728, 6.63, 23.784], [4.228, 0.011, 22.313], [5.977, 2.676, 23.414], [7.727, 0.013, 22.315], [5.977, 4.146, 22.021], [9.479, 6.675, 21.828], [9.476, 2.675, 23.42], [6.191, 8.502, 18.151], [4.579, 9.593, 18.316], [7.652, 0.331, 20.178], [1.849, 1.44, 16.262], [5.978, 6.674, 21.828], [9.478, 4.147, 22.03], [4.24, 4.314, 18.577], [5.9, 3.149, 18.248], [4.122, 5.561, 20.21], [8.197, 8.632, 17.526], [7.728, 5.261, 22.311], [7.723, 3.823, 23.841], [0.829, 5.5, 20.154], [0.727, 5.263, 22.316], [7.562, 4.299, 18.516], [2.647, 2.926, 18.106], [9.529, 4.904, 18.36], [0.907, 4.152, 18.386], [2.482, 1.659, 19.736], [2.122, 0.329, 18.174], [7.811, 2.835, 19.956], [2.474, 1.427, 21.831], [2.476, 9.399, 22.03], [9.299, 1.366, 19.649], [0.766, 0.243, 20.236], [2.474, 5.532, 18.18], [0.725, 0.013, 22.316], [5.979, 1.423, 21.831], [6.138, 7.094, 19.723], [2.473, 6.678, 21.833], [8.432, 2.17, 17.586], [4.227, 5.262, 22.312], [4.392, 4.579, 16.502], [4.229, 6.628, 23.786], [2.987, 4.636, 14.452], [9.476, 9.398, 22.025], [4.228, 3.821, 23.839], [4.247, 0.299, 20.04], [5.978, 9.396, 22.024], [5.993, 1.758, 19.778], [7.745, 5.557, 20.177], [0.569, 2.665, 19.676], [0.726, 1.381, 23.791], [2.716, 7.152, 15.396], [9.585, 6.682, 19.616], [2.477, 2.675, 23.416], [1.219, 2.154, 14.401], [7.726, 9.072, 23.841], [0.724, 9.073, 23.842], [4.109, 9.272, 16.445], [5.498, 5.934, 14.624], [2.475, 6.884, 19.695], [2.476, 7.926, 23.418], [4.228, 9.07, 23.84], [0.727, 3.823, 23.844], [0.736, 8.098, 19.985], [7.727, 1.38, 23.79], [4.191, 8.05, 19.62], [4.226, 1.379, 23.785], [2.477, 4.148, 22.027], [9.476, 1.426, 21.834], [5.977, 7.924, 23.414], [9.476, 7.924, 23.414], [4.831, 3.007, 14.834], [7.161, 1.164, 16.767], [8.112, 5.193, 13.945], [0.43, 2.988, 16.763], [7.649, 4.67, 16.409], [9.752, 10.173, 18.32], [7.919, 10.208, 16.306], [1.999, 8.327, 17.937], [9.127, 3.264, 15.577], [1.475, 9.988, 15.669], [3.859, 5.835, 15.41], [7.17, 5.973, 15.31], [6.878, 2.181, 15.363], [5.974, 5.677, 18.371], [5.896, 0.683, 17.955], [9.785, 7.5, 17.813], [1.77, 3.626, 13.661], [0.824, 9.512, 18.842], [3.679, 1.681, 15.825], [7.645, 7.477, 15.924], [7.999, 7.981, 19.601], [0.062, 4.516, 14.181], [2.493, 8.709, 16.231]]}, "structure_after_r2SCAN": {"cell_angstrom": [10.5, 10.5, 29.0], "elements": "Si Si Si Si O Si O O O O O O O O Si O Si O O O O Si Si O Si O Si Si O Si O Si O O Si O O Si Si O Si O O O Si O Si O O O O O O O O Si O O O Si O O O O O O Si O O O Si O O O O Hf Hf Hf O O Hf O Hf O Hf O O Hf O O Hf Hf O O Hf Hf O O Hf Hf O O O O Hf O O Hf O Hf O O Hf O O O O O O O Hf O O O O Hf Hf O O O O O Hf Hf O O O O O O O O Hf Hf Y Ge O O O O O O Y O Ge Ge O O O O Ge Ge O O O O Ge", "tags": "10110101010010101001100110010000001010010001110011011111001011010101111012222222211112211112212111111122111221212121221211121121221112221212222211111111111111111111111", "positions_angstrom": [[5.192, 9.895, 11.613], [0.029, 0.477, 6.147], [3.834, 1.912, 11.639], [1.351, 1.158, 9.826], [0.359, 4.674, 5.508], [9.262, 2.585, 10.961], [9.82, 3.483, 7.53], [8.589, 1.233, 11.615], [0.684, 6.24, 7.718], [6.791, 9.684, 11.771], [0.181, 1.954, 5.496], [3.672, 9.9, 7.799], [10.146, 7.639, 9.952], [10.15, 7.222, 5.519], [4.406, 3.93, 9.424], [7.643, 7.976, 5.597], [10.278, 6.261, 9.06], [6.54, 6.491, 7.395], [8.519, 3.264, 5.227], [4.888, 10.219, 10.052], [1.334, 8.358, 11.971], [5.299, 6.483, 8.407], [2.772, 0.63, 7.198], [3.548, 2.821, 12.94], [8.271, 10.158, 11.267], [7.267, 3.893, 7.449], [9.726, 9.904, 8.668], [1.992, 5.083, 10.813], [4.418, 3.445, 7.898], [9.18, 8.419, 6.024], [9.658, 9.838, 5.348], [4.358, 3.107, 6.328], [4.987, 6.878, 5.316], [2.139, 1.494, 8.426], [9.575, 5.094, 13.022], [1.559, 10.446, 6.356], [4.15, 8.676, 12.059], [0.732, 6.16, 6.088], [6.57, 6.749, 5.807], [5.24, 7.963, 9.016], [3.713, 6.039, 5.979], [9.44, 8.628, 7.643], [3.912, 6.239, 7.583], [4.712, 2.761, 10.522], [4.144, 9.143, 9.119], [2.833, 6.373, 11.358], [8.556, 4.02, 8.404], [9.779, 0.637, 7.592], [4.796, 0.78, 12.338], [9.928, 6.516, 12.331], [2.232, 6.563, 5.586], [0.208, 2.196, 10.324], [5.373, 5.263, 9.499], [9.32, 9.126, 11.961], [8.351, 3.137, 9.734], [10.313, 7.909, 11.577], [7.074, 5.351, 5.156], [8.817, 5.601, 8.727], [9.292, 3.783, 12.064], [9.993, 3.36, 5.919], [0.584, 5.33, 10.085], [2.516, 1.193, 10.974], [3.708, 4.437, 5.631], [0.579, 10.214, 9.573], [3.584, 1.677, 6.239], [1.537, 4.127, 12.002], [7.146, 3.866, 5.825], [2.885, 4.342, 9.721], [2.834, 8.522, 9.835], [8.441, 10.012, 9.652], [2.802, 7.996, 11.371], [5.812, 2.971, 5.594], [4.398, 2.896, 20.02], [0.919, 6.702, 23.743], [7.922, 6.701, 23.736], [4.422, 0.083, 22.265], [6.171, 2.747, 23.366], [7.922, 0.084, 22.267], [6.172, 4.218, 21.973], [9.674, 6.746, 21.78], [9.671, 2.747, 23.372], [6.373, 8.562, 18.108], [4.769, 9.65, 18.274], [7.844, 0.39, 20.117], [2.015, 1.513, 16.243], [6.173, 6.745, 21.78], [9.672, 4.218, 21.981], [4.426, 4.364, 18.521], [6.091, 3.21, 18.195], [4.336, 5.63, 20.151], [8.388, 8.686, 17.472], [7.922, 5.332, 22.262], [7.918, 3.895, 23.793], [1.022, 5.557, 20.107], [0.922, 5.334, 22.268], [7.749, 4.367, 18.461], [2.823, 2.988, 18.072], [9.714, 4.962, 18.298], [1.092, 4.215, 18.374], [2.68, 1.712, 19.695], [2.314, 0.402, 18.126], [8.008, 2.895, 19.893], [2.668, 1.498, 21.783], [2.67, 9.471, 21.982], [9.49, 1.428, 19.602], [0.98, 0.289, 20.189], [2.663, 5.599, 18.145], [0.92, 0.085, 22.268], [6.173, 1.495, 21.782], [6.306, 7.136, 19.662], [2.668, 6.749, 21.784], [8.616, 2.209, 17.532], [4.422, 5.333, 22.264], [4.501, 4.597, 16.434], [4.423, 6.7, 23.738], [3.132, 4.772, 14.314], [9.671, 9.469, 21.976], [4.422, 3.892, 23.791], [4.439, 0.363, 19.991], [6.172, 9.467, 21.976], [6.187, 1.823, 19.729], [7.919, 5.61, 20.122], [0.756, 2.715, 19.64], [0.921, 1.452, 23.743], [2.909, 7.239, 15.362], [9.774, 6.746, 19.561], [2.671, 2.746, 23.368], [1.301, 2.253, 14.414], [7.92, 9.143, 23.793], [0.918, 9.144, 23.794], [4.303, 9.372, 16.392], [5.653, 5.996, 14.619], [2.671, 6.95, 19.653], [2.67, 7.997, 23.37], [4.422, 9.142, 23.792], [0.922, 3.895, 23.796], [0.926, 8.152, 19.939], [7.922, 1.452, 23.742], [4.378, 8.112, 19.579], [4.421, 1.45, 23.737], [2.672, 4.219, 21.979], [9.671, 1.498, 21.786], [6.172, 7.995, 23.366], [9.67, 7.996, 23.366], [5.018, 3.071, 14.76], [7.335, 1.213, 16.715], [8.19, 5.251, 13.874], [0.598, 3.044, 16.763], [7.834, 4.708, 16.35], [9.949, 10.231, 18.27], [8.096, 10.259, 16.248], [2.212, 8.408, 17.89], [9.329, 3.287, 15.564], [1.658, 10.066, 15.624], [4.006, 5.89, 15.361], [7.331, 6.018, 15.274], [7.039, 2.225, 15.31], [6.154, 5.743, 18.284], [6.073, 0.745, 17.904], [9.993, 7.571, 17.764], [1.893, 3.693, 13.642], [1.018, 9.568, 18.797], [3.818, 1.797, 15.754], [7.84, 7.511, 15.883], [8.182, 8.018, 19.528], [0.18, 4.599, 14.134], [2.69, 8.799, 16.182]]}, "run_times": ["melt and quench of 2 cells with the learned potential PET-MAD, 64 runs (167 atoms): 2,322 to 6,673 s each on 4 vCPUs (AMD EPYC, Intel Xeon).", "r²SCAN relaxation, 127 runs (167 atoms): 107 to 737 s each on 16 vCPUs (AMD EPYC, Intel Xeon).", "HSE06 single point, 4 runs (167 atoms): 471 to 529 s each on 16 vCPUs (AMD EPYC)."]}